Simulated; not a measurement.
{"formula": "TaIrTe4", "space_group": "Pmn2_1", "property": "one free layer's structure and bands, and the energy to peel it off the crystal", "method": {"name": "r²SCAN+rVV10", "program": "dft", "known_error": "In our tests its exfoliation energies lay within the wide scatter of measurements for three crystals and 35% under the one measurement for a fourth, and of gapless layers only graphene has been compared, whose work function it put 0.3 eV too low."}, "notes": ["The layer's values leave out spin–orbit coupling.", "The shortest contact between the crystal's layers is Te–Te.", "The layer was relaxed with about 14 Å of vacuum between its images, keeping its symmetry, and wasn't tested for distortions or unstable vibrations. Its cell is converged to about 0.3% by its stress, with any steps made between relaxations in fixed cells.", "The space group and the ground state are the bulk crystal's, as are the sizes of the errors in the later notes, though their warnings about the method hold for the layer too."], "caution": "The crystal's structure or ground state is in some doubt; see the notes after the results.", "values": {"exfoliation_energy_meV_per_Å2": 22.8, "exfoliation_energy_meV_per_atom": 91, "layer_band_gap_eV": 0.0, "layer_work_function_eV": 4.53, "layer_magnetic_order": "none", "layer_thickness_between_outermost_nuclei_Å": 3.99, "layer_strain_when_freed_percent": {"least": -0.5, "greatest": -0.3}, "layer_spacing_in_the_crystal_Å": 6.73, "shortest_contact_between_layers_Å": 3.86}, "structure": {"free_layer": {"layer_group_in_its_standard_setting": "p2_1/m11", "cell": {"a": 3.785, "b": 12.497, "gamma": 90.0}, "columns": ["element", "x", "y", "height_Å"], "atoms": [["Ir", 0.75, 0.3556, -0.035], ["Ir", 0.25, 0.6444, 0.035], ["Ta", 0.75, 0.8396, -0.103], ["Ta", 0.25, 0.1604, 0.103], ["Te", 0.25, 0.7857, -1.997], ["Te", 0.25, 0.3026, -1.856], ["Te", 0.75, 0.0436, -1.474], ["Te", 0.75, 0.544, -1.34], ["Te", 0.25, 0.456, 1.34], ["Te", 0.25, 0.9564, 1.474], ["Te", 0.75, 0.6974, 1.856], ["Te", 0.75, 0.2143, 1.997]], "relaxed_in": "r²SCAN+rVV10"}, "bulk_crystal": {"cell": {"a": 3.805, "b": 12.533, "c": 13.454}, "sites": [["Ir", "2a", 0, 0.0349, 0], ["Ir", "2a", 0, 0.2537, 0.4928], ["Ta", "2a", 0, 0.5543, 0.0045], ["Ta", "2a", 0, 0.7699, 0.4914], ["Te", "2a", 0, 0.0644, 0.398], ["Te", "2a", 0, 0.1773, 0.8506], ["Te", "2a", 0, 0.3489, 0.1055], ["Te", "2a", 0, 0.3936, 0.6454], ["Te", "2a", 0, 0.5649, 0.3923], ["Te", "2a", 0, 0.694, 0.857], ["Te", "2a", 0, 0.8459, 0.0943], ["Te", "2a", 0, 0.9134, 0.6358]], "relaxed_in": "r²SCAN+rVV10", "starting_structure": "a calculated one from the Materials Project"}}, "ground_state": {"method": "r²SCAN+rVV10", "program": "dft", "energy_above_hull_meV_per_atom": 0, "magnetic_order": "none"}, "notes_on_the_results": {"notes": ["The layer's bands touch or nearly do, so in this method any gap is under 0.05 eV.", "The remaining notes are on the crystal's structure and ground state.", "The ground state's bands, in r²SCAN+rVV10, touch or overlap only slightly, and that functional can close a real gap."]}, "run_times": {"this_property": ["r²SCAN+rVV10 single point, 15 runs: from 12 s (12 atoms, 75 k-points, cell with vacuum) to 3.3 min (24 atoms, 375 k-points) on 16 vCPUs (AMD EPYC), summing to 29 min.", "r²SCAN+rVV10 relaxation in a fixed cell, 4 runs (12 atoms, 75 k-points, cell with vacuum): from 29 s (5 steps) to 36 s (6 steps) on 16 vCPUs (AMD EPYC), summing to 2.1 min.", "r²SCAN+rVV10 single point with band energies, 3 runs (12 atoms, 75 k-points, cell with vacuum): from 22 s (bands at 20 k-points) to 34 s (bands at 48 k-points) on 16 vCPUs (AMD EPYC), summing to 90 s.", "Together these used 8.8 vCPU-hours."]}}